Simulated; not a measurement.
{"formula": "Gd2TeSe2", "space_group": "Immm", "property": "orbital make-up of the electronic states", "method": {"name": "r²SCAN+rVV10, with Löwdin's projections of the states", "program": "our DFT code", "known_error": "In our tests on 61 crystals, our DFT code and VASP agreed within 0.05 eV on a centre and 1 point on a share nine times in ten, but another choice of orbitals often changes a share by 10 to 60% of itself, and typically moves a centre by 0.1 eV, or by 0.3 for an early metal's d and 0.7 for a metal's p."}, "notes": ["Our DFT code projects the states on free atoms' orbitals, made orthogonal by Löwdin's method, and our own script averages over energy, so counts and shares are approximate.", "A shell's centre is the mean energy of the middle 80% of its filled states, over all its element's atoms, and its marks are the means around their 10% and 90% points. Its count includes its share of the bonds, so a formally empty shell has one too.", "r²SCAN puts Gd's filled 4f states about 3 eV too high, and its empty ones too low.", "Energies are from the valence-band top, and states are counted down to −12 eV, or −17 for Gd 5d, Te 5s, Te 5p and Se 4p. A shell may have gaps between its marks, so its centre is a mean and needn't be a level. Weight in a distant band can pull a mark far out, and the centre too.", "The shares of the highest filled and the lowest empty state are means over any states that are degenerate with them. Those within 0.3 eV can differ, since a flatter band nearby can outweigh that state.", "The rest of the states lies in shells that aren't named, such as most elements' outer s, or in no orbital, as between the atoms. Most metals' empty p shells aren't projected on, so their neighbours' counts and shares take in part of that weight.", "The d shell of Gd is wide enough to take in part of the neighbours' states, so its weight in the filled states can be too high.", "These states are calculated without spin–orbit coupling, which would split Gd 4f, Se 4p and Te 5p.", "The remaining notes are on the crystal's structure and ground state.", "The gap in r²SCAN+rVV10 is typically 20 to 30% too narrow, by our tests.", "With spin–orbit coupling a gap in r²SCAN+rVV10 is usually too narrow, so it needn't be nearer the real one than the gap without.", "r²SCAN+rVV10 can choose the wrong magnetic order, or give one to a crystal that really has none."], "structure": {"cell": {"a": 4.278, "b": 5.674, "c": 13.457}, "sites": [["Gd", "4i", 0, 0, 0.1651], ["Te", "2b", 0, 0.5, 0.5], ["Se", "4j", 0.5, 0, 0.308]], "relaxed_in": "r²SCAN+rVV10", "starting_structure": "a calculated one, made by putting other elements into a structure from the Materials Project or the Crystallography Open Database and relaxing it with the learned potential PET-OMat"}, "values": {"filled_shells": {"Gd 5d": {"electrons_per_atom": 1.8, "centre_eV": null, "lower_mark_eV": null, "upper_mark_eV": -0.9}, "Gd 4f": {"electrons_per_atom": 7.1, "centre_eV": -4.71, "lower_mark_eV": -4.8, "upper_mark_eV": -4.7}, "Te 5s": {"electrons_per_atom": 1.7, "centre_eV": -9.87, "lower_mark_eV": -10.0, "upper_mark_eV": -9.7}, "Te 5p": {"electrons_per_atom": 4.6, "centre_eV": -1.3, "lower_mark_eV": -2.7, "upper_mark_eV": -0.3}, "Se 4p": {"electrons_per_atom": 4.6, "centre_eV": -2.01, "lower_mark_eV": -3.2, "upper_mark_eV": -0.8}}, "shares_within_0.3_eV_of_the_valence_band_top_percent": {"Te 5p": 63, "Se 4p": 25, "Gd 5d": 7, "Gd 4f": 3, "the rest": 2}, "shares_within_0.3_eV_of_the_conduction_band_bottom_percent": {"Gd 5d": 62, "Gd 4f": 24, "Se 4p": 8, "Te 5p": 1, "the rest": 5}, "shares_of_the_highest_filled_state_percent": {"Te 5p": 60, "Se 4p": 33, "Gd 4f": 3, "Gd 5d": 2, "the rest": 2}, "shares_of_the_lowest_empty_state_percent": {"Gd 5d": 70, "Se 4p": 10, "Gd 4f": 9, "Te 5s": 1, "the rest": 9}}, "ground_state": {"method": "r²SCAN+rVV10", "program": "our DFT code", "energy_above_hull_meV_per_atom": 33, "magnetic_order": "antiferromagnetic"}, "notes_on_the_results": {"notes": ["Part of Gd 5d lies far down, among the s bands, which pull its lower mark down to −10.2 eV, and can pull its centre too, which comes out at −2.74 eV, so neither is given as a value."]}, "run_times": {"this_property": ["Our DFT code, r²SCAN+rVV10 single point with density of states (10 atoms, 6×6×6 k-mesh, 14×14×14 k-mesh for the density of states, spin-polarised): 2.6 min on 16 vCPUs (AMD EPYC)."]}}